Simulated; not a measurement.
{"formula": "Ta2Co2InSb", "space_group": "I-42d", "property": "spin–orbit splittings at the band edges", "method": {"name": "r²SCAN with spin–orbit coupling", "program": "dft", "known_error": "In our tests on 11 semiconductors with no atom heavier than tellurium, r²SCAN's split-off energies were typically 5% under the measured ones (in Carrier and Wei, arXiv:cond-mat/0403409), while its gaps are usually too narrow, and its spin splittings have had only one test against measurement (Sakano et al., arXiv:1205.3005)."}, "notes": ["The bands, and so the gap, were made self-consistent with spin–orbit coupling, with no atom moved.", "The remaining notes are on the crystal's structure and ground state.", "r²SCAN puts the magnetic metals Cr, Fe and Co too low in energy beside many of their compounds, so one that has been made can seem unstable, most of all where that element is among its competing phases.", "In an intermetallic compound, boride, carbide or silicide of a transition metal, the gap in r²SCAN can be too wide as well as too narrow."], "structure": {"cell": {"a": 5.913, "c": 11.835}, "sites": [["Ta", "8c", 0, 0, 0.2469], ["Co", "8d", 0.2622, 0.25, 0.125], ["In", "4a", 0, 0, 0], ["Sb", "4b", 0, 0, 0.5]], "relaxed_in": "r²SCAN", "starting_structure": "a calculated one from the Open Quantum Materials Database"}, "values": {"r²SCAN_gap_without_the_coupling_eV": 1.0, "r²SCAN_gap_with_the_coupling_eV": 0.94, "valence_top_at": "Γ", "conduction_bottom_at": "Γ", "valence_spin_splitting_meV": 0, "valence_spin_splitting_coefficient_α_eV_Å": "under 0.05", "conduction_spin_splitting_meV": 0, "conduction_spin_splitting_coefficient_α_eV_Å": "under 0.05"}, "ground_state": {"method": "r²SCAN", "program": "dft", "energy_above_hull_meV_per_atom": 17, "magnetic_order": "none"}, "notes_on_the_results": {"notes": ["Without the coupling, neither edge is a threefold level that lies clear of the other bands, so no split-off energy is given.", "Spins at the valence edge: the band's two branches lie within 1 meV of each other. Near Γ they have no splitting that is linear in k, or one with a coefficient under 0.05 eV Å. The fit gives about 0.019, which is too small to be resolved here.", "Spins at the conduction edge: the band's two branches lie within 1 meV of each other. Near Γ they have no splitting that is linear in k, or one with a coefficient under 0.05 eV Å. The fit gives about 0.024, which is too small to be resolved here."]}, "run_times": {"this_property": ["r²SCAN+SOC single point with band energies (12 atoms, 75 k-points, with a search for the band edges over many further k-points): 45 s on 16 vCPUs (AMD EPYC)."]}}